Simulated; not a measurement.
{"property": "adsorption energy", "adsorbate": "EtOH", "adsorbate_name": "ethanol", "adsorbate_formula": "C2H6O", "surface": "bare rutile SnO₂(110)", "series": ["Adsorption of water and the alcohols, ROH, on bare rutile SnO₂(110), changing the group R", "Adsorption of EtOH on bare oxides, changing the oxide", "Adsorption of EtOH on the bare (110) faces of rutile oxides, changing the metal", "Adsorption of EtOH on rutile SnO₂(110), changing how the surface is ended"], "definition": "The energy of the slab with one adsorbate, less those of the relaxed clean slab and the free adsorbate, so that a negative one means binding. It has no zero-point, thermal or spin–orbit term.", "method": "Plane-wave PAW DFT, with a dipole correction and Gaussian smearing of 0.01 eV, extrapolated to none. r²SCAN+rVV10 relaxed the slabs at a cutoff of 570 eV with the Γ point. rev-vdW-DF2, RPBE-D3, HSE06-D3 and ωB97M-V are self-consistent single points on those structures, at 510 eV (570 for ωB97M-V). D3 is the dftd3 library's, with zero damping for RPBE and Becke–Johnson damping for HSE06. The free adsorbate is in a box, at Γ, relaxed from a conformer that the learned potential OrbMol chose. The DFT code's cutoffs are the middle of a smooth edge, and its single points have its search for lower electronic states. The slab's runs have no spin, and that with the adsorbate was tested for a magnetic state.", "slab": "The slab was cut from the bulk crystal, with 4 trilayers, of which the lowest 2 are held. Its back is bare and relaxed. Its cell has 96 O and 48 Sn, and one adsorbate on one side, which is 0.78 per nm².", "search": "The learned potential PET-MAD with D3 proposed poses from 80 starts and 48 further moves. DFT took a few steps in 9 trials, and went on to relax 4. The search was for the whole molecule, and didn't look for its reactions, whose products may lie much lower. Starts were put in contact, so a barrier may lie between the gas and a structure here.", "known_errors": "Against 25 measured energies of small molecules on bare MgO, TiO₂ and ZnO, r²SCAN+rVV10 passed our check. It missed them by 0.12 eV on average (20% of their mean), always binding too strongly, and changes between like cases by 0.08 eV (23%). The other methods' errors in the energies were 9% in rev-vdW-DF2, 17% in RPBE-D3, 24% in HSE06-D3 and 19% in ωB97M-V. In 76 adsorptions of molecules on silicon and, less often, its oxide and nitride, mostly weak ones, the mean differences from our values corrected to CCSD(T) were 8% (0.05 eV) for r²SCAN+rVV10, 10% for rev-vdW-DF2, 12% for ωB97M-V, 15% for RPBE-D3 and 17% for HSE06-D3. In 70 random cases, two searches that were at least as thorough as this one differed by over 0.05 eV in five (by up to 1.2 eV, or about 50%), and in a sixth only one of them found a minimum with the molecule whole. So a lower structure is missed in a few per cent or more. In 25 cases, 1.3 to 2 times the area moved the energy by 0.02 eV on average (1%), and 0.19 at most. In 27 cases on nine crystalline faces, a slab half as thick again moved it by 0.01 eV on average (1%) and 0.08 at most, but on rutile TiO₂(110) the thickness moved it by up to 0.3 eV (12%).", "notes": ["Binding on this face changes with the number of layers. On the bare slab, split water is bound about 0.1 eV (6%) more weakly than with five or six."], "adsorption_energy_eV": {"r²SCAN+rVV10": -2.04, "rev-vdW-DF2": -1.76, "RPBE-D3": -1.52, "HSE06-D3": -1.96, "ωB97M-V": -2.06}, "agreement": "The 5 functionals agree on the sign. They span 0.54 eV, or 26% of r²SCAN+rVV10's value.", "log10_of_the_desorption_rate_per_s": {"about": "Only an estimate, which takes the binding energy for the barrier. Its prefactor of 1e16 per second is assumed, and could be off by two or three powers of ten. Each 0.1 eV of error in the energy is about another, and r²SCAN+rVV10 mostly binds too strongly, so the true rate is probably higher, and may lie outside the range. A reaction may come first.", "150 °C": {"r²SCAN+rVV10": -8, "range_over_the_functionals": [-9, -2]}, "300 °C": {"r²SCAN+rVV10": -2, "range_over_the_functionals": [-2, 3]}}, "in_r²SCAN+rVV10": {"geometry": {"about": "A bond here is a distance within 0.4 Å of the sum of two covalent radii, or 0.3 Å with H.", "binding": "Its O is bonded to 1 Sn of the surface. It donates 1 hydrogen bond.", "bonds_to_the_surface": {"adsorbate O (which had bonds to 1 C and 1 H) to surface Sn (which had bonds to 5 O)": {"ang": [2.13], "bond_index_ICOBI": [0.4]}}, "hydrogen_bonds_ang": [{"adsorbate O–H···O": 1.5}], "height_of_its_lowest_O_over_the_outermost_O_ang": 0.59, "its_most_changed_bonds_free_and_adsorbed_ang": {"O–H": [[0.96, 1.058]], "C–O": [[1.426, 1.451]]}, "angles_free_and_adsorbed_deg": {"at its bonded O": [[108.3], [114.4]]}, "largest_move_in_the_slab_but_for_H_ang": {"O": 0.26}, "shortest_distance_to_its_periodic_images_ang": 8.33}, "parts_of_the_energy_eV": {"straining_the_slab": 0.35, "straining_the_adsorbate": 0.33, "joining_the_two_in_those_shapes": -2.72}, "rVV10's_term_within_the_whole_eV": -0.34, "bader_charges_e": {"net_on_the_adsorbate's_atoms": 0.08, "at_its_closest_bonds_before_and_after": {"adsorbate O (which had bonds to 1 C and 1 H)": [-1.11, -1.2], "surface Sn (which had bonds to 5 O)": [2.53, 2.6]}}, "dipole_of_the_free_adsorbate_debye": 1.54, "shift_of_the_vacuum_level_on_adsorption_eV": -0.74, "other_relaxed_structures": [{"binding": "Its O is bonded to 1 Sn of the surface. It donates 1 hydrogen bond.", "closest_bonds": ["adsorbate O (which had bonds to 1 C and 1 H) to surface Sn (which had bonds to 5 O), 2.13 Å"], "energy_from_the_same_zero_eV": -1.98}], "structure": {"about": "In Å, from the slab's nearest atom, with z along the outward normal.", "cell_ang": [[11.709, 0.0, 0.0], [4.018, 10.997, 0.0], [0.0, 0.0, 34.0]], "adsorbate": ["C -3.41 1.00 1.61", "C -2.32 2.04 1.71", "O -1.37 2.04 0.61", "H -3.03 0.01 1.34", "H -4.20 1.32 0.92", "H -3.90 0.90 2.58", "H -2.73 3.05 1.74", "H -1.72 1.88 2.61", "H -0.81 1.15 0.52"], "nearest_atoms_of_the_slab": ["O 0.00 0.00 0.00", "Sn -1.75 2.52 -1.44", "O -2.48 -1.99 0.01", "O -3.80 2.62 -1.26", "Sn -4.40 0.70 -1.57", "O 0.32 2.44 -1.48", "O -2.39 0.54 -1.51", "Sn -1.18 -1.12 -1.22", "Sn 1.47 0.73 -1.20", "O -3.68 5.27 0.03", "O -1.14 4.48 -1.24", "O -6.42 0.80 -1.22", "O -6.31 3.46 0.03", "O -4.99 -1.24 -1.30", "O 0.22 -0.29 -2.59", "O 2.75 1.65 0.02", "Sn -4.99 4.36 -1.15"]}}, "orbital_levels_from_the_vacuum_eV": {"about": "A thin slab's edges differ from a thick crystal's, and may be those of either face. An empty level within 1.2 eV of the vacuum is left out.", "r²SCAN+rVV10": {"clean_slab_over_the_whole_zone": {"highest_filled": -7.83, "lowest_empty": -6.4}, "free_adsorbate": {"highest_filled": -6.51}, "with_the_adsorbate_on_the_mesh": {"highest_filled": -7.12, "lowest_empty": -5.63, "shares_of_those_on_the_adsorbate": [0.0, 0.01]}}, "HSE06": {"clean_slab_over_the_whole_zone": {"highest_filled": -8.64, "lowest_empty": -6.22}, "free_adsorbate": {"highest_filled": -7.46}, "with_the_adsorbate_on_the_mesh": {"highest_filled": -7.93, "lowest_empty": -5.45, "shares_of_those_on_the_adsorbate": [0.0, 0.01]}}}, "runs_below": "They are those on the slab with its adsorbate, and any that ran out of memory. The references' had like inputs, and are left out with their warnings. The first steps were stopped after six on purpose, which the DFT code can call a failure.", "run_times": ["search for poses with the learned potential PET-MAD-S 1.6.0 and D3 (153 atoms): 1,760 s on 16 vCPUs (AMD EPYC).", "r²SCAN+rVV10 first steps from several poses in the DFT code, 3 runs (153 atoms): 160 to 1,495 s each on 8 vCPUs (AMD EPYC, Intel Xeon).", "r²SCAN+rVV10 relaxation, 4 runs (153 atoms): 89 to 343 s each on 8 vCPUs (AMD EPYC).", "run in the DFT code that needed more memory, 2 runs: 198 to 226 s each on 8 vCPUs (AMD EPYC).", "r²SCAN+rVV10 single point, 2 runs (153 atoms): 149 to 220 s each on 16 vCPUs (AMD EPYC).", "rev-vdW-DF2 and RPBE single points (153 atoms): 84 s on 8 vCPUs (AMD EPYC).", "HSE06 single point (153 atoms): 20 s on one H100.", "ωB97M-V single point (153 atoms): 26 s on one H200."]}